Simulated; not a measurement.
{"formula": "Sr2Si", "space_group": "Pnma", "property": "point defect", "of": {"defect": "Li on Sr's site", "site": ["Sr", "4c", 0.1506, 0.25, 0.5785]}, "method": {"name": "HSE06 supercell at one k-point, with the atoms held where r²SCAN left them after a search in PBEsol, and corrected for its size", "program": "VASP 6.6.1, with our DFT code for the band gap and the permittivities, and pydefect 0.10.1 for the correction", "known_error": "Only two deep acceptors' levels were checked, which were 0.06 and 0.13 eV deeper than measured."}, "notes": ["Charges from +1 to −1 were calculated, in a supercell of 48 atoms whose images lie 12.6 Å apart. There, at one mean-value k-point, away from Γ, VASP relaxed eleven defect structures with PBEsol, and then, with r²SCAN, the best at each charge that the defect held. A relaxation stops, often at its first step in the second functional, once it is predicted to gain under 4 meV more in the first or 8 meV in the second, and that gain is counted. One that runs out of steps may have up to 50 meV left. The size correction (after Kumagai and Oba) uses a static permittivity of 22 to 26 by axis. Of two sites it is on the one that is lowest at a charge of −1, by 0.22 eV in PBEsol. Its other charges were started only there, and on another site its levels may differ.", "Only the nearest neighbours are listed, so longer bonds may be left out.", "A shallow level's depth isn't the hybrid's own, since the model takes its mass and permittivity from the study in r²SCAN."], "caution": "Some of these results are doubtful; see the notes after them.", "structure": {"cell": {"a": 8.132, "b": 5.142, "c": 9.58}, "sites": [["Sr", "4c", 0.0187, 0.25, 0.1739], ["Sr", "4c", 0.1506, 0.25, 0.5785], ["Si", "4c", 0.2532, 0.25, 0.8985]], "relaxed_in": "r²SCAN", "starting_structure": "a measured one from the Crystallography Open Database"}, "values": {"host_band_gap_eV": 0.82, "stable_charges": [0, -1], "transition_levels": [{"charges": "0/-1", "above_valence_band_eV": 0.01, "below_conduction_band_eV": 0.81, "kind": "shallow acceptor"}]}, "ground_state": {"method": "r²SCAN", "program": "our DFT code", "energy_above_hull_meV_per_atom": 0, "magnetic_order": "none"}, "notes_on_the_results": {"notes": ["VASP then ran HSE06 on two of the defect's structures and on the perfect cell, with the atoms held. Those are the states that were stable in r²SCAN or might become so, and the hybrid hasn't tested any other charge. The valence-band top is the perfect cell's highest level, moved by r²SCAN's step from its k-point to the true top, and the gap of 0.8 eV is HSE06's by our DFT code.", "As the Fermi level rises through the gap, the defect's charge goes from 0 to −1. (0/−1) is shallow: no deeper state of its hole was found, and a hydrogen-like model with a calculated band mass of 0.5 free-electron masses binds it by roughly 0.011 eV. No positive state was found to be stable in the gap.", "Counting from the valence-band top, the study from r²SCAN's energies, in the same gap, has (0/−1) shallow, about 0.011 eV from the valence-band top by a hydrogen-like model.", "At a charge of −1, it has 4 Si at 3.04 to 3.27 Å and 7 Sr at 3.54 to 3.75 Å, where Sr had 4 Si at 3.18 to 3.24 Å and 7 Sr at 3.76 to 3.86 Å.", "In HSE06 some of the charge is in a band at a charge of 0, so that state is left out.", "These further numbers aren't settled. A state at a charge of 0 isn't counted, since some of the charge is in a band. If it is counted, then by HSE06's own states, at 0 and −1, (0/−1) lies 0.14 eV above the valence-band top. The energy of so spread a hole depends on the cell. At its one k-point, the perfect crystal's highest filled level lies 0.10 eV below the valence-band top, and the hole gains up to 0.08 eV by exchange with itself.", "The remaining notes are on the crystal's structure and ground state.", "At its size, the gap in r²SCAN is typically 20 to 40% too narrow, by our tests, and can be under half the real one."]}, "run_times": {"this_property": ["Our DFT code, r²SCAN single point (12 atoms, 24 k-points): 4 s on 4 vCPUs (Intel Xeon 6975P-C).", "Our DFT code, HSE06 single point with band energies (12 atoms, 54 k-points, bands at 3 k-points): 86 s on 32 vCPUs (AMD EPYC).", "Our DFT code, r²SCAN single point with band energies (12 atoms, 54 k-points, bands at 4 k-points): 6 s on 4 vCPUs (AMD EPYC 9R45).", "Our DFT code, r²SCAN DFPT Γ-point phonons, permittivity and Born charges with their ground state (12 atoms, 108 k-points, further k-points of its own for the field's response): 5.6 min on 4 vCPUs (Intel Xeon 6975P-C).", "pydefect, finite-size charge corrections, 11 runs: 2 to 3 s each on 4 vCPUs (AMD EPYC), summing to 24 s.", "Its runs, timed or not, include those on the perfect crystal, and the semilocal search for the defect's structures."]}}